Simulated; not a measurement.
{"formula": "BiCrAsO6", "space_group": "C2", "property": "lattice thermal conductivity", "of": {"temperature_K": 600}, "method": {"name": "the phonons' Boltzmann equation by relaxation times, with three-phonon and isotope scattering but none by spins, and wave-like tunnelling between branches, on forces from r²SCAN+U", "program": "The DFT code and phono3py 4.13, with our own scripts for the force constants", "known_error": "In our tests near 300 K, some in PBEsol, crystals that were too anharmonic for this method or had imaginary modes came out at 0.3 to 4 times the measured value."}, "notes": ["The crystal is taken as perfectly ordered, and any mixing of its elements on one kind of site, as in a solid solution, would usually lower the conductivity, and greatly if their masses differ widely.", "An element's sites are numbered in the order in which the structure lists them.", "Wavevectors q are in the reciprocal axes of the conventional cell. After ≡ comes the shortest equivalent one.", "The vibrations are calculated without spin–orbit coupling, which can shift them with such heavy atoms.", "The remaining notes are on the crystal's structure and ground state.", "r²SCAN+U can choose the wrong magnetic order, or give one to a crystal that really has none."], "caution": "Some of these results are doubtful; see the notes after them.", "values": {"conductivity_W_per_m_K": null}, "structure": {"cell": {"a": 5.029, "b": 8.532, "c": 4.974, "beta": 91.23}, "sites": [["Bi", "2a", 0, 0, 0], ["Cr", "2b", 0, 0.6654, 0.5], ["As", "2b", 0, 0.3236, 0.5], ["O", "4c", 0.1253, 0.4847, 0.705], ["O", "4c", 0.1793, 0.1814, 0.7114], ["O", "4c", 0.2002, 0.7993, 0.7089]], "relaxed_in": "r²SCAN+U (U = 1 eV on Cr)", "starting_structure": "a calculated one from the Alexandria database"}, "ground_state": {"method": "r²SCAN+U", "program": "dft", "energy_above_hull_meV_per_atom": 42, "magnetic_order": "antiferromagnetic"}, "notes_on_the_results": {"notes": ["The conductivity isn't settled, since the fitted force constants give imaginary phonons, among them one of 26i cm⁻¹ at the zone-boundary point q = (1, 0, 0) ≡ (0, 1, 0) (in the Brillouin zone of C2), with 30% of its kinetic energy on Bi, 27% on O (14% on O2), 26% on As and 18% on Cr, so the crystal may be unstable at 0 K in this method, though the error from the fit or the k-points can be as large in a soft mode.", "With the imaginary modes simply left out, phono3py gives 2.3 W/(m K) at 600 K, as a mean over directions, with principal values from 1.9 to 2.7. That is by relaxation times and tunnelling, and without four-phonon scattering. It may be far off, and counts as no value. In our test in DFT, five real crystals with modes of up to 110i cm⁻¹ came out at 0.3 to 1.9 times their measured conductivities.", "The forces are those of the antiferromagnetic state that was calculated, at 0 K. Its spins or orbitals then have less symmetry than the crystal, so the fit averages the force constants over their domains, and misses the harmonic forces by 2.8%. Heat that the spins carry is left out, and so is their scattering of phonons. That scattering would lower the lattice's part, above all where the spins are disordered. In our test at 300 K, MnF₂, MnO and MnTe, and NiO and Fe₂O₃ with a U, came out at 0.7 to 1.4 times their measured conductivities, but Cr₂O₃ at 3.4 times.", "A separate calculation of its harmonic spectrum, by frozen waves, found no imaginary mode at its own wavevectors.", "The remaining notes are on the crystal's structure and ground state.", "In our tests on oxides of tetravalent or pentavalent Cr, so narrow a gap in r²SCAN with a U was typically a quarter of HSE06's. So it may be several times too narrow, though the only one that we could set against measurement was too wide."]}, "run_times": {"this_property": ["Drawing of randomly displaced supercells: 2 s on 4 vCPUs (AMD EPYC).", "r²SCAN+U single point, 82 runs (spin-polarised): from 24 s (54 atoms, 12 k-points) to 2.9 min (90 atoms, 8 k-points) on 16 vCPUs, summing to 72 min.", "PBEsol+U single point, 4 runs (18 atoms, spin-polarised): from 12 s (32 k-points, light settings) to 24 s (50 k-points) on 4 vCPUs (AMD EPYC), summing to 68 s.", "PBEsol+U single point (18 atoms, 256 k-points, spin-polarised): 49 s on 16 vCPUs (AMD EPYC).", "PBEsol+U search for the lowest filling of the orbitals, 2 runs (18 atoms, 18 k-points, spin-polarised, light settings): 11 to 61 s each on 4 vCPUs (AMD EPYC).", "PBEsol+U relaxation, 2 runs (18 atoms, spin-polarised): 40 s (90 k-points, 10 steps) and 46 s (192 k-points, 2 steps) on 16 vCPUs (AMD EPYC).", "PBEsol+U single point with band energies, 3 runs (18 atoms, 192 k-points, spin-polarised): from 18 s (bands at 15 k-points) to 79 s (bands at 287 k-points) on 16 vCPUs (AMD EPYC), summing to 2.0 min.", "PBEsol+U DFPT permittivity and Born charges with their ground state (18 atoms, 192 k-points, further k-points of its own for the field's response, spin-polarised): 2.1 min on 16 vCPUs (AMD EPYC).", "phono3py, harmonic phonons, after a fit of force constants to given forces (9 atoms, 1,210 q-points): 1.7 min on 16 vCPUs (AMD EPYC).", "phono3py, phonon Boltzmann transport by relaxation times with three-phonon scattering, after a fit of force constants to given forces (9 atoms, 1,210 q-points): 5.2 min on 16 vCPUs (AMD EPYC).", "Together these used 23 vCPU-hours."]}}